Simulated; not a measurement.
{"material": "Fm-3m Co₂FeSi(100) on Pa-3 PdSb₂(100)", "family": "joints between two conductors", "design": {"substrate": "PdSb2", "film": "Co2FeSi", "fit": 1}, "method": "One abrupt interface between two stoichiometric slabs in vacuum, at 0 K, with the film strained to the substrate. Indices are on the axes of each space group's standard setting. Each crystal was relaxed beforehand in r²SCAN+rVV10 in VASP. The learned potential PET-MAD ranked its faces and endings, and with D3 chose the arrangement, and but for magnetic metals and some other magnets set the film's thinning and inner displacements and each slab's far face, which DFT holds as they are. r²SCAN+rVV10 in our DFT code (PAW, 480 eV, dipole correction) relaxed up to 6 Å on each side of the interface, and the same atoms of each slab alone, for up to three pairs of endings. The values are those of the pair with the highest work of separation less the cost of its two cuts, which is the potential's less what the bare slabs gain in DFT.", "check_against_measurements": {"summary": "The works were compared with published values for 30 pairs. The 6 pairs of solid elements, whose values rest on estimated surface energies, were 0.27 J/m² off (root mean square), but the 24 of a metal on a carbide, nitride or boride, mostly measured as liquid drops and then raised by 28% (the median by which the solid metals' calculated surface energies exceed their liquids' measured surface tensions), were 1.3 J/m² too high on average, and their differences hardly beat predicting none (1.15 against 1.26 J/m²). The work functions of 41 faces, nearly all of elements, were 0.31 eV off, and 0.11 eV too low on average. Works between other compounds, and the distance, are unchecked. About a fifth of the library was added after this comparison: most of its magnets, ordered alloys and semimetals, every crystal of over 24 atoms, and those with Pr, Nd or a noble gas.", "properties": {"work of separation": {"bar": "missed, with an error in a change of 1.18 J/m², against a bar of 0.45 and 1.44 for predicting no change", "least_change_taken_as_resolved": "1.45 J/m²"}, "contact potential": {"bar": "missed, with an error in a change of 0.41 eV, against a bar of 0.30 and 0.82 for predicting no change", "least_change_taken_as_resolved": "0.45 eV"}}}, "warnings": ["r²SCAN often makes a magnetic metal's moments too large, as it may Co₂FeSi's.", "Nothing tests whether the two crystals would react, or whether this interface could be grown. Other faces, endings or oxygen contents can give very different values."], "substrate": {"formula": "PdSb2", "space_group": "Pa-3", "lattice_lengths_A": [6.495, 6.495, 6.495], "face": "(100)", "cells_in_the_ending": 1, "outer_planes_before_relaxing": "Sb₂, Pd₂ at 0.8 Å, Sb₂ at 1.6 Å", "bare_work_function_eV": 4.64}, "film": {"formula": "Co2FeSi", "space_group": "Fm-3m", "lattice_lengths_A": [5.587, 5.587, 5.587], "face": "(100)", "cells_in_the_ending": 1, "outer_planes_before_relaxing": "Co₂, FeSi at 1.4 Å, Co₂ at 2.8 Å", "note": "The lattice lengths are the unstrained crystal's, and the bare levels the strained film's.", "bare_work_function_eV": 4.3}, "fit": "5 cells of Co₂FeSi(100) on 2 of PdSb₂(100), with [031] along [011], in 84.4 Å² and 148 atoms; the film is strained by +4.0% and +4.0% in the plane and −4.4% along its normal", "values": {"work_of_separation_J_per_m2": 2.72, "shortest_distance_across_A": 2.51, "contact_potential_eV": -0.34}, "standard_errors": {}, "definitions": {"work_of_separation_J_per_m2": "The energy to part the interface into two relaxed slabs, with the film still strained.", "shortest_distance_across_A": "The shortest distance between an atom of the substrate and one of the film.", "contact_potential_eV": "The film's work function less the substrate's, on the bare faces that join."}, "search": ["the learned potential PET-MAD, with D3's dispersion, relaxed 32 placings of 2 pairs of endings, and has a work of separation of 2.68 J/m² for this one", "PdSb₂ ends, before relaxing and in one cell of its face, in Sb₂, Pd₂ at 0.8 Å, Sb₂ at 1.6 Å", "Co₂FeSi ends, before relaxing and in one cell of its face, in Co₂, FeSi at 1.4 Å, Co₂ at 2.8 Å", "the potential has no spin, and was given Ni in place of Co and Cr in place of Fe", "in the search, magnetic Co₂FeSi kept its bulk's structure throughout"], "other_endings": ["in the same DFT with Co₂FeSi ending in FeSi, Co₂ at 1.4 Å, FeSi at 2.8 Å, which ranks 1.28 J/m² behind: contact potential −0.40 eV and work of separation 1.63 J/m² (its joined cell's furthest atom, of Pd, moved 1.33 Å; less sure, for a rearranged joined cell and an unsettled relaxation)"], "bonding": "shortest distance across 2.51 Å (Co–Sb, the film's atom first); contacts within 1.17 times their covalent radii and 0.7 Å of both atoms' shortest: Co–Sb 19.0 per nm² at 2.51–2.80 Å, Co–Pd 10.7 per nm² at 2.61–3.08 Å, Fe–Sb 2.4 per nm² at 2.82–2.84 Å", "magnetism": ["bulk Co₂FeSi is ferromagnetic, with 1.5 µB on Co and 3.1 µB on Fe and 6.0 µB for each formula unit, which came lowest from 10 collinear starts in VASP's r²SCAN before it was relaxed, by 186 meV for each magnetic atom; longer and non-collinear orders weren't tried, and the real crystal's may differ", "in our DFT code's spheres, which differ from VASP's, its magnetic atoms nearest the interface have 1.1 to 1.6 µB on Co, against 1.6 µB on Co at the bare face; inside the slab they have 3.1 µB on Fe and 1.5 µB on Co", "with spins started as in the bulk, the joined cell has 146.1 µB, and its parts 146.4"], "moments_of_the_structures_atoms_bohr_magnetons": [-0.0, -0.0, -0.0, -0.0, -0.0, -0.0, -0.0, 0.0, -0.0, -0.0, 0.01, 0.0, -0.0, -0.0, -0.0, -0.01, -0.01, -0.01, 0.01, 0.02, 0.02, 0.01, -0.0, -0.01, -0.0, -0.0, -0.0, -0.0, -0.0, -0.0, 0.0, -0.0, -0.0, -0.0, 0.01, 0.0, -0.0, -0.01, -0.01, -0.01, -0.01, -0.01, 0.01, 0.02, -0.01, -0.0, -0.01, -0.01, 3.23, 0.02, 1.6, 1.61, 3.06, -0.01, 1.53, 1.54, 3.09, -0.01, 1.49, 1.49, 3.06, -0.02, 1.39, 1.42, 2.98, -0.04, 1.31, 1.46, 3.23, 0.02, 1.61, 1.61, 3.06, -0.01, 1.54, 1.53, 3.1, -0.01, 1.48, 1.48, 3.07, -0.02, 1.46, 1.43, 2.94, -0.04, 1.47, 1.45, 3.23, 0.01, 1.61, 1.61, 3.06, -0.01, 1.54, 1.53, 3.09, -0.01, 1.48, 1.49, 3.07, -0.02, 1.42, 1.4, 2.97, -0.04, 1.11, 1.52, 3.22, 0.02, 1.61, 1.61, 3.06, -0.01, 1.54, 1.53, 3.1, -0.01, 1.49, 1.49, 3.07, -0.02, 1.4, 1.42, 3.0, -0.03, 1.6, 1.28, 3.23, 0.01, 1.61, 1.6, 3.06, -0.01, 1.54, 1.54, 3.09, -0.01, 1.49, 1.48, 3.06, -0.02, 1.38, 1.38, 2.98, -0.04, 1.51, 1.26], "structure": {"cell_A": [[6.495, 6.495, 0.0], [-6.495, 6.495, 0.0], [0.0, 0.0, 38.4]], "symbols": "Sb Sb Pd Pd Sb Sb Sb Sb Pd Pd Sb Sb Sb Sb Pd Pd Sb Sb Sb Sb Pd Pd Sb Sb Sb Sb Pd Pd Sb Sb Sb Sb Pd Pd Sb Sb Sb Sb Pd Pd Sb Sb Sb Sb Pd Pd Sb Sb Fe Si Co Co Fe Si Co Co Fe Si Co Co Fe Si Co Co Fe Si Co Co Fe Si Co Co Fe Si Co Co Fe Si Co Co Fe Si Co Co Fe Si Co Co Fe Si Co Co Fe Si Co Co Fe Si Co Co Fe Si Co Co Fe Si Co Co Fe Si Co Co Fe Si Co Co Fe Si Co Co Fe Si Co Co Fe Si Co Co Fe Si Co Co Fe Si Co Co Fe Si Co Co Fe Si Co Co Fe Si Co Co", "substrate_atoms": 48, "positions_from_the_learned_potential_A": [[4.18, 4.78, 6.82], [-0.94, 8.03, 6.82], [-0.05, 3.81, 7.79], [-3.21, 7.06, 7.78], [2.4, 2.99, 8.19], [0.84, 6.24, 8.19], [4.14, 5.63, 9.89], [-0.89, 8.88, 9.9], [-6.47, 6.51, 10.74], [3.22, 3.26, 10.74], [-4.07, 7.32, 11.53], [0.82, 4.07, 11.53], [4.11, 4.12, 13.12], [-0.8, 7.3, 13.19], [0.0, 3.24, 13.99], [-3.25, 6.49, 13.95], [-4.05, 8.93, 14.63], [0.82, 5.65, 14.87], [4.09, 5.69, 16.49], [-0.87, 8.81, 16.36], [6.37, 6.52, 17.52], [-3.21, 9.75, 17.0], [-4.07, 7.4, 17.8], [0.91, 3.97, 17.97], [-2.31, 4.78, 6.82], [-0.94, 1.54, 6.82], [-0.05, 10.31, 7.79], [3.29, 7.06, 7.78], [2.4, 9.48, 8.19], [-5.66, 6.24, 8.19], [-2.36, 5.63, 9.89], [-0.89, 2.38, 9.9], [0.02, 6.51, 10.74], [3.22, 9.76, 10.74], [2.43, 7.32, 11.53], [0.82, 10.56, 11.53], [-2.38, 4.1, 13.11], [5.69, 7.3, 13.2], [0.0, 9.74, 13.97], [3.26, 6.49, 13.99], [2.44, 8.93, 14.63], [0.8, 12.15, 14.89], [-2.34, 5.63, 16.35], [-0.86, 2.33, 16.41], [-0.08, 6.48, 17.38], [-3.22, 3.29, 16.99], [2.34, 7.52, 17.94], [0.87, 10.53, 17.85], [2.25, 7.72, 31.58], [0.95, 10.32, 31.58], [1.6, 5.77, 30.24], [0.3, 8.37, 30.24], [0.95, 10.32, 28.91], [2.25, 7.72, 28.91], [0.3, 8.37, 27.57], [2.89, 9.67, 27.57], [2.25, 7.72, 26.24], [0.95, 10.32, 26.24], [2.89, 9.67, 24.9], [0.3, 8.37, 24.9], [0.95, 10.32, 23.57], [2.25, 7.72, 23.57], [0.3, 8.37, 22.23], [2.89, 9.67, 22.23], [2.25, 7.72, 20.89], [0.95, 10.32, 20.89], [2.89, 9.67, 19.56], [0.3, 8.37, 19.56], [6.14, 6.42, 31.58], [-1.65, 2.52, 31.58], [-1.0, 10.97, 30.24], [4.19, 7.07, 30.24], [-1.65, 2.52, 28.91], [6.14, 6.42, 28.91], [4.19, 7.07, 27.57], [0.3, 1.87, 27.57], [6.14, 6.42, 26.24], [-1.65, 2.52, 26.24], [0.3, 1.87, 24.9], [4.19, 7.07, 24.9], [-1.65, 2.52, 23.57], [6.14, 6.42, 23.57], [4.19, 7.07, 22.23], [0.3, 1.87, 22.23], [6.14, 6.42, 20.89], [-1.65, 2.52, 20.89], [0.3, 1.87, 19.56], [4.19, 7.07, 19.56], [0.95, 3.82, 31.58], [-0.35, 6.42, 31.58], [0.3, 1.87, 30.24], [-1.0, 4.47, 30.24], [-0.35, 6.42, 28.91], [0.95, 3.82, 28.91], [-1.0, 4.47, 27.57], [1.6, 5.77, 27.57], [0.95, 3.82, 26.24], [-0.35, 6.42, 26.24], [1.6, 5.77, 24.9], [-1.0, 4.47, 24.9], [-0.35, 6.42, 23.57], [0.95, 3.82, 23.57], [-1.0, 4.47, 22.23], [1.6, 5.77, 22.23], [0.95, 3.82, 20.89], [-0.35, 6.42, 20.89], [1.6, 5.77, 19.56], [-1.0, 4.47, 19.56], [-1.65, 9.02, 31.58], [3.54, 5.12, 31.58], [-2.3, 7.07, 30.24], [2.89, 3.17, 30.24], [3.54, 5.12, 28.91], [-1.65, 9.02, 28.91], [2.89, 3.17, 27.57], [-1.0, 10.97, 27.57], [-1.65, 9.02, 26.24], [3.54, 5.12, 26.24], [-1.0, 10.97, 24.9], [2.89, 3.17, 24.9], [3.54, 5.12, 23.57], [-1.65, 9.02, 23.57], [2.89, 3.17, 22.23], [-1.0, 10.97, 22.23], [-1.65, 9.02, 20.89], [3.54, 5.12, 20.89], [-1.0, 10.97, 19.56], [2.89, 3.17, 19.56], [-2.95, 5.12, 31.58], [-4.25, 7.72, 31.58], [2.89, 9.67, 30.24], [-4.9, 5.77, 30.24], [-4.25, 7.72, 28.91], [-2.95, 5.12, 28.91], [-4.9, 5.77, 27.57], [-2.3, 7.07, 27.57], [-2.95, 5.12, 26.24], [-4.25, 7.72, 26.24], [-2.3, 7.07, 24.9], [-4.9, 5.77, 24.9], [-4.25, 7.72, 23.57], [-2.95, 5.12, 23.57], [-4.9, 5.77, 22.23], [-2.3, 7.07, 22.23], [-2.95, 5.12, 20.89], [-4.25, 7.72, 20.89], [-2.3, 7.07, 19.56], [-4.9, 5.77, 19.56]], "relaxed_positions_A": [[4.18, 4.78, 6.82], [-0.94, 8.03, 6.82], [-0.05, 3.81, 7.79], [-3.21, 7.06, 7.78], [2.4, 2.99, 8.19], [0.84, 6.24, 8.19], [4.14, 5.63, 9.89], [-0.89, 8.88, 9.9], [-6.47, 6.51, 10.74], [3.22, 3.26, 10.74], [-4.07, 7.32, 11.53], [0.82, 4.07, 11.53], [4.08, 4.01, 13.15], [-0.8, 7.23, 13.18], [0.01, 3.18, 13.95], [-3.24, 6.42, 13.95], [-4.06, 8.82, 14.68], [0.8, 5.59, 14.83], [4.06, 5.7, 16.51], [-0.81, 8.84, 16.38], [6.36, 6.51, 17.42], [-3.16, 9.75, 17.03], [-4.16, 7.47, 17.9], [0.92, 4.0, 17.98], [-2.31, 4.78, 6.82], [-0.94, 1.54, 6.82], [-0.05, 10.31, 7.79], [3.29, 7.06, 7.78], [2.4, 9.48, 8.19], [-5.66, 6.24, 8.19], [-2.36, 5.63, 9.89], [-0.89, 2.38, 9.9], [0.02, 6.51, 10.74], [3.22, 9.76, 10.74], [2.43, 7.32, 11.53], [0.82, 10.56, 11.53], [-2.41, 4.01, 13.14], [5.68, 7.24, 13.18], [0.01, 9.67, 13.94], [3.26, 6.42, 13.97], [2.43, 8.83, 14.67], [0.79, 12.09, 14.84], [-2.42, 5.67, 16.43], [-0.8, 2.35, 16.39], [-0.11, 6.48, 17.35], [-3.17, 3.26, 17.01], [2.27, 7.53, 17.97], [0.93, 10.54, 17.91], [2.17, 7.73, 31.54], [0.87, 10.32, 31.54], [1.52, 5.78, 30.2], [0.22, 8.38, 30.2], [0.87, 10.32, 28.87], [2.17, 7.73, 28.87], [0.22, 8.38, 27.53], [2.82, 9.67, 27.53], [2.17, 7.73, 26.19], [0.87, 10.32, 26.19], [2.82, 9.67, 24.86], [0.22, 8.38, 24.86], [0.87, 10.32, 23.5], [2.16, 7.72, 23.49], [0.22, 8.38, 22.18], [2.82, 9.68, 22.19], [2.2, 7.74, 20.8], [0.84, 10.3, 20.83], [2.77, 9.7, 19.57], [0.22, 8.36, 19.52], [6.06, 6.43, 31.54], [-1.73, 2.53, 31.54], [-1.08, 10.97, 30.2], [4.11, 7.08, 30.2], [-1.73, 2.53, 28.87], [6.06, 6.43, 28.87], [4.11, 7.08, 27.53], [0.22, 1.88, 27.53], [6.06, 6.43, 26.19], [-1.73, 2.53, 26.19], [0.22, 1.88, 24.86], [4.11, 7.08, 24.86], [-1.73, 2.53, 23.49], [6.06, 6.43, 23.5], [4.11, 7.08, 22.18], [0.21, 1.88, 22.19], [6.04, 6.41, 20.8], [-1.73, 2.55, 20.73], [0.23, 1.83, 19.54], [4.2, 7.03, 19.53], [0.87, 3.83, 31.54], [-0.43, 6.43, 31.54], [0.22, 1.88, 30.2], [-1.08, 4.48, 30.2], [-0.43, 6.43, 28.87], [0.87, 3.83, 28.87], [-1.08, 4.48, 27.53], [1.52, 5.78, 27.53], [0.87, 3.83, 26.19], [-0.43, 6.43, 26.19], [1.52, 5.78, 24.86], [-1.08, 4.48, 24.86], [-0.43, 6.43, 23.5], [0.86, 3.83, 23.49], [-1.09, 4.48, 22.18], [1.51, 5.77, 22.2], [0.81, 3.8, 20.79], [-0.44, 6.42, 20.81], [1.46, 5.81, 19.64], [-1.16, 4.54, 19.49], [-1.73, 9.02, 31.54], [3.47, 5.13, 31.54], [-2.38, 7.08, 30.2], [2.82, 3.18, 30.2], [3.47, 5.13, 28.87], [-1.73, 9.02, 28.87], [2.82, 3.18, 27.53], [-1.08, 10.97, 27.53], [-1.73, 9.02, 26.19], [3.47, 5.13, 26.19], [-1.08, 10.97, 24.86], [2.82, 3.18, 24.86], [3.47, 5.13, 23.49], [-1.73, 9.03, 23.49], [2.81, 3.18, 22.19], [-1.08, 10.97, 22.18], [-1.72, 9.05, 20.75], [3.44, 5.11, 20.76], [-1.12, 11.0, 19.46], [2.78, 3.13, 19.58], [-3.03, 5.13, 31.54], [-4.33, 7.73, 31.54], [2.82, 9.67, 30.2], [-4.98, 5.78, 30.2], [-4.33, 7.73, 28.87], [-3.03, 5.13, 28.87], [-4.98, 5.78, 27.53], [-2.38, 7.08, 27.53], [-3.03, 5.13, 26.19], [-4.33, 7.73, 26.19], [-2.38, 7.08, 24.86], [-4.98, 5.78, 24.86], [-4.33, 7.73, 23.5], [-3.03, 5.13, 23.49], [-4.98, 5.78, 22.21], [-2.38, 7.09, 22.19], [-3.04, 5.15, 20.78], [-4.3, 7.73, 20.85], [-2.28, 7.06, 19.54], [-5.01, 5.81, 19.64]], "largest_force_eV_per_A": 0.062}, "run_times": ["structure search with the learned potential PET-MAD and D3 (148 atoms): 216 s on 16 vCPUs (Intel Xeon).", "r²SCAN+rVV10 relaxation of a slab in our DFT code, 7 runs (48 to 148 atoms): 94 to 6,078 s each on 16 vCPUs (AMD EPYC, Intel Xeon).", "r²SCAN+rVV10 single point of a slab in our DFT code, 4 runs (100 to 148 atoms): 85 to 1,631 s each on 60 vCPUs (AMD EPYC).", "r²SCAN+rVV10 single point of a slab in our DFT code (48 atoms): 89 s on 16 vCPUs (Intel Xeon)."]}